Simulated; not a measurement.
{"series": "Capture at the levels of Y_Hf in Hf₀.₅Zr₀.₅O₂ in hafnia's polar orthorhombic form, with Hf and Zr in alternate (001) planes", "what_changes": "the charge", "about": "These values are gathered from the members' own records, and the series may have further members that aren't given here. A pair of members is compared in the methods that have both. The methods disagree on it if two put it in opposite orders, each by more than any stated margin, and it's otherwise too close to tell if one is within that margin. Signs are counted likewise. A percentage is null where the mean size is within the margin. Agreement between methods doesn't show that they're right.", "quantities": [{"quantity": "the level above the valence band, in eV", "methods_and_checks": ["DFT, in supercells of 120 to 224 sites, with the screened hybrid HSE06, r²SCAN with 1/ε∞ of exact exchange (DD-r²SCAN), the middle-range hybrid HISS and plain r²SCAN. Each has its own band edges and its own curves, along the line between the two charges' minima. A small v is a vacancy. HSE06's levels passed their lab check, missing 55 measured ones, mostly in Si, Ge and GaN, by 0.13 eV on average (10% of the gap), while HISS's and r²SCAN's failed it. HSE06's differences within a host missed by 0.14 eV, nearly their own mean size, its only three in oxides were about 0.4 eV too shallow, and no gate oxide or silicon nitride was checked."], "members": [{"member": "(+1/0)", "note": "Its own record has further notes. It's outside the gap in r²SCAN. The search for starts, in HSE06 or r²SCAN, met a state well under its own lowest Y_Hf(+1), at this charge or another, in which the host had rearranged further or another defect had formed. That state wasn't taken as a start. The search for starts, in HSE06 or r²SCAN, met a state well under its own lowest Y_Hf(0), at this charge or another, in which the host had rearranged further or another defect had formed. That state wasn't taken as a start.", "HSE06": 0.54, "DD-r²SCAN": 0.89, "HISS": 0.96, "r²SCAN": -0.05}, {"member": "(0/-1)", "note": "Its own record has further notes. The search for starts, in HSE06 or r²SCAN, met a state well under its own lowest Y_Hf(0), at this charge or another, in which the host had rearranged further or another defect had formed. That state wasn't taken as a start.", "HSE06": 0.62, "DD-r²SCAN": 0.99, "HISS": 1.07, "r²SCAN": 0.04}], "agreement": {"margin": 0.03, "all methods": {"on_each_pair's_order": {"disagree": 0}}, "DD-r²SCAN against HSE06": {"on_each_member's_sign": {"agree": 2, "disagree": 0}, "on_each_pair's_order": {"disagree": 0}, "mean_difference": 0.36, "mean_absolute_difference_as_percent_of_the_mean_size": 62.1, "mean_absolute_difference_in_changes_between_members_as_percent_of_their_mean_size": 25.0}, "HISS against HSE06": {"on_each_member's_sign": {"agree": 2, "disagree": 0}, "on_each_pair's_order": {"disagree": 0}, "mean_difference": 0.435, "mean_absolute_difference_as_percent_of_the_mean_size": 75.0, "mean_absolute_difference_in_changes_between_members_as_percent_of_their_mean_size": 37.5}, "r²SCAN against HSE06": {"on_each_pair's_order": {"disagree": 0}, "mean_difference": -0.585, "mean_absolute_difference_as_percent_of_the_mean_size": 100.9, "mean_absolute_difference_in_changes_between_members_as_percent_of_their_mean_size": 12.5}}}, {"quantity": "the mean of the two charges' relaxation energies, in eV", "methods_and_checks": ["DFT, in supercells of 120 to 224 sites, with the screened hybrid HSE06, r²SCAN with 1/ε∞ of exact exchange (DD-r²SCAN), the middle-range hybrid HISS and plain r²SCAN. Each has its own band edges and its own curves, along the line between the two charges' minima. A small v is a vacancy. These missed their lab check: 20 in HSE06, mostly in GaN, were too large by 0.17 eV on average (53% of their mean), as an offset and not a factor, though changes within a host were good to 28%."], "members": [{"member": "(+1/0)", "note": "Its own record has further notes. HSE06's, DD-r²SCAN's and r²SCAN's rest on an extended curve.", "HSE06": 1.17, "DD-r²SCAN": 1.23, "HISS": 1.35}, {"member": "(0/-1)", "note": "Its own record has further notes. HSE06's, DD-r²SCAN's, HISS's and r²SCAN's rest on an extended curve.", "HSE06": 1.24, "DD-r²SCAN": 1.23, "HISS": 1.37}]}, {"quantity": "the classical barrier to capturing an electron, in eV, where the level is in the gap and the curves give one under 2.5", "methods_and_checks": ["DFT, in supercells of 120 to 224 sites, with the screened hybrid HSE06, r²SCAN with 1/ε∞ of exact exchange (DD-r²SCAN), the middle-range hybrid HISS and plain r²SCAN. Each has its own band edges and its own curves, along the line between the two charges' minima. A small v is a vacancy. These missed their lab check: half of 16 in HSE06 were 0.12 to 2.3 eV where the measured activation energy is under 0.09, so a high one doesn't show that the real capture is slow."], "members": [{"member": "(+1/0)", "note": "Its own record has further notes. HSE06's rests on an extended curve."}, {"member": "(0/-1)", "note": "Its own record has further notes. r²SCAN's rests on an extended curve."}]}, {"quantity": "the classical barrier to capturing a hole, in eV, where the level is in the gap and the curves give one under 2.5", "methods_and_checks": ["DFT, in supercells of 120 to 224 sites, with the screened hybrid HSE06, r²SCAN with 1/ε∞ of exact exchange (DD-r²SCAN), the middle-range hybrid HISS and plain r²SCAN. Each has its own band edges and its own curves, along the line between the two charges' minima. A small v is a vacancy. These missed their lab check: half of 16 in HSE06 were 0.12 to 2.3 eV where the measured activation energy is under 0.09, so a high one doesn't show that the real capture is slow."], "members": [{"member": "(+1/0)", "note": "Its own record has further notes. HSE06's, DD-r²SCAN's and HISS's rest on an extended curve.", "HSE06": 0.07, "DD-r²SCAN": 0.01, "HISS": 0.03}, {"member": "(0/-1)", "note": "Its own record has further notes. HSE06's, DD-r²SCAN's, HISS's and r²SCAN's rest on an extended curve.", "HSE06": 0.06, "DD-r²SCAN": 0.0, "HISS": 0.01}]}]}